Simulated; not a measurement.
{"formula": "SrAg2PdF6", "space_group": "P2_1/c", "property": "spin–orbit splittings at the band edges", "method": {"name": "r²SCAN with spin–orbit coupling", "program": "dft", "known_error": "In our tests on 11 semiconductors with no atom heavier than tellurium, r²SCAN's split-off energies were typically 5% under the measured ones (in Carrier and Wei, arXiv:cond-mat/0403409), while its gaps are usually too narrow, and its spin splittings have had only one test against measurement (Sakano et al., arXiv:1205.3005)."}, "notes": ["The bands, and so the gap, were made self-consistent with spin–orbit coupling, with no atom moved.", "The crystal has an inversion, which with time reversal keeps every level twofold, so no band's spins are split.", "Coordinates of k are in the reciprocal axes of the conventional cell.", "The remaining notes are on the crystal's structure and ground state.", "r²SCAN puts Cu's and Ag's filled d levels too high, so such a compound's gap is typically 1 to 2 eV too narrow, and can close."], "structure": {"cell": {"a": 4.201, "b": 6.037, "c": 12.336, "beta": 99.37}, "sites": [["Ag", "4e", 0.3183, 0.0796, 0.7289], ["Sr", "2a", 0, 0, 0], ["Pd", "2d", 0.5, 0, 0.5], ["F", "4e", 0.1013, 0.6283, 0.9193], ["F", "4e", 0.172, 0.0166, 0.1989], ["F", "4e", 0.4376, 0.1993, 0.9347]], "relaxed_in": "r²SCAN", "starting_structure": "a calculated one from the Alexandria database"}, "values": {"r²SCAN_gap_without_the_coupling_eV": 1.51, "r²SCAN_gap_with_the_coupling_eV": 1.48, "valence_top_at": "Γ", "conduction_bottom_at": "near k = (0.23, 0.12, 0.21)", "valence_spin_splitting_meV": 0, "valence_spin_splitting_coefficient_α_eV_Å": 0, "conduction_spin_splitting_meV": 0, "conduction_spin_splitting_coefficient_α_eV_Å": 0}, "ground_state": {"method": "r²SCAN", "program": "dft", "energy_above_hull_meV_per_atom": 58, "magnetic_order": "none"}, "notes_on_the_results": {"notes": ["Without the coupling, neither edge is a threefold level that lies clear of the other bands, so no split-off energy is given."]}, "run_times": {"this_property": ["r²SCAN+SOC single point with band energies (20 atoms, 36 k-points, with a search for the band edges over many further k-points): 22 s on 16 vCPUs (AMD EPYC)."]}}